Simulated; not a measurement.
{"series": "Ions by the loss of Cl from CrClₙ, in the gas", "what_changes": "the number of Cl ligands, n", "about": "These values are gathered from the members' own records, and the series may have further members that aren't given here. A pair of members is compared in the methods that have both. The methods disagree on it if two put it in opposite orders, each by more than any stated margin, and it's otherwise too close to tell if one is within that margin. Signs are counted likewise. A percentage is null where the mean size is within the margin. Agreement between methods doesn't show that they're right.", "quantities": [{"quantity": "the threshold at 0 K of dissociative attachment, with the electron on what is lost, in eV", "methods_and_checks": ["A threshold is the least energy that an electron has to bring for the parts at rest, with no barrier or resonance calculated, and a negative one means that the step gives out energy. Single points in PySCF, in a triple-zeta basis with diffuse functions (quadruple zeta for CCSD(T)), on ωB97X-D3(BJ) structures, with a shared spin–orbit shift and, unless the value is vertical, zero-point energy. A member may never have been made. Each ion has the lowest form that any start reached. Other isomers weren't searched for, and may lie lower. Thresholds of attachment aren't checked against measurements."], "members": [{"member": "e⁻ + CrCl → Cr + Cl⁻", "ωB97M-V": 0.33, "PBE0-D3(BJ)": 0.24, "r²SCAN-D4": 0.27, "B2GP-PLYP-D3(BJ)": 0.33, "CCSD(T)": 0.36}, {"member": "e⁻ + CrCl2 → CrCl + Cl⁻", "ωB97M-V": 0.22, "PBE0-D3(BJ)": 0.23, "r²SCAN-D4": 0.26, "B2GP-PLYP-D3(BJ)": 0.24, "CCSD(T)": 0.4}, {"member": "e⁻ + CrCl3 → CrCl2 + Cl⁻", "ωB97M-V": -0.76, "PBE0-D3(BJ)": -0.57, "r²SCAN-D4": -0.28, "B2GP-PLYP-D3(BJ)": -0.64, "CCSD(T)": -0.59}, {"member": "e⁻ + CrCl4 → CrCl3 + Cl⁻", "note": "ωB97M-V is 0.37 eV from CCSD(T) for this value, so the main value is unsure. CCSD(T) is unsure, since its triples move it by 0.77 eV for this value.", "ωB97M-V": -1.32, "PBE0-D3(BJ)": -1.11, "r²SCAN-D4": -0.59, "B2GP-PLYP-D3(BJ)": -0.72, "CCSD(T)": -0.95}], "agreement": {"margin": 0.05, "all methods": {"on_each_member's_sign": {"agree": 4, "disagree": 0}, "on_each_pair's_order": {"agree": 5, "disagree": 0, "too_close_to_tell": 1}}, "PBE0-D3(BJ) against ωB97M-V": {"on_each_member's_sign": {"agree": 4, "disagree": 0}, "on_each_pair's_order": {"agree": 5, "disagree": 0, "too_close_to_tell": 1}, "mean_difference": 0.08, "mean_absolute_difference_as_percent_of_the_mean_size": 19.0, "mean_absolute_difference_in_changes_between_members_as_percent_of_their_mean_size": 18.2}, "r²SCAN-D4 against ωB97M-V": {"on_each_member's_sign": {"agree": 4, "disagree": 0}, "on_each_pair's_order": {"agree": 5, "disagree": 0, "too_close_to_tell": 1}, "mean_difference": 0.298, "mean_absolute_difference_as_percent_of_the_mean_size": 49.8, "mean_absolute_difference_in_changes_between_members_as_percent_of_their_mean_size": 47.4}, "B2GP-PLYP-D3(BJ) against ωB97M-V": {"on_each_member's_sign": {"agree": 4, "disagree": 0}, "on_each_pair's_order": {"agree": 6, "disagree": 0}, "mean_difference": 0.185, "mean_absolute_difference_as_percent_of_the_mean_size": 28.1, "mean_absolute_difference_in_changes_between_members_as_percent_of_their_mean_size": 32.0}, "CCSD(T) against ωB97M-V": {"on_each_member's_sign": {"agree": 4, "disagree": 0}, "on_each_pair's_order": {"agree": 5, "disagree": 0, "too_close_to_tell": 1}, "mean_difference": 0.188, "mean_absolute_difference_as_percent_of_the_mean_size": 28.5, "mean_absolute_difference_in_changes_between_members_as_percent_of_their_mean_size": 17.4}}}, {"quantity": "the threshold at 0 K of dissociative ionisation, in eV", "methods_and_checks": ["A threshold is the least energy that an electron has to bring for the parts at rest, with no barrier or resonance calculated, and a negative one means that the step gives out energy. Single points in PySCF, in a triple-zeta basis with diffuse functions (quadruple zeta for CCSD(T)), on ωB97X-D3(BJ) structures, with a shared spin–orbit shift and, unless the value is vertical, zero-point energy. A member may never have been made. Each ion has the lowest form that any start reached. Other isomers weren't searched for, and may lie lower. The check that follows covers only the members that are marked as within it. On 16 measured thresholds of dissociative ionisation (of halomethanes, three hydrides and three carbonyls), ωB97M-V is off by a mean of 0.25 eV (2.1%), which passes the limit of 3% that was set beforehand, as do its trends."], "members": [{"member": "e⁻ + CrCl → Cr⁺ + Cl + 2 e⁻", "ωB97M-V": 10.69, "PBE0-D3(BJ)": 10.83, "r²SCAN-D4": 11.21, "B2GP-PLYP-D3(BJ)": 10.61, "CCSD(T)": 10.66}, {"member": "e⁻ + CrCl2 → CrCl⁺ + Cl + 2 e⁻", "ωB97M-V": 12.01, "PBE0-D3(BJ)": 12.08, "r²SCAN-D4": 12.29, "B2GP-PLYP-D3(BJ)": 12.0, "CCSD(T)": 12.12}, {"member": "e⁻ + CrCl3 → CrCl2⁺ + Cl + 2 e⁻", "ωB97M-V": 12.64, "PBE0-D3(BJ)": 12.62, "r²SCAN-D4": 12.62, "B2GP-PLYP-D3(BJ)": 12.52, "CCSD(T)": 12.58}, {"member": "e⁻ + CrCl4 → CrCl3⁺ + Cl + 2 e⁻", "note": "In the reference determinant of B2GP-PLYP-D3(BJ), CrCl3⁺ is a mixture of spins (⟨S²⟩ is 2.20, against 2.00 for a pure triplet), which makes B2GP-PLYP-D3(BJ) less sure.", "ωB97M-V": 12.72, "PBE0-D3(BJ)": 12.65, "r²SCAN-D4": 12.73, "B2GP-PLYP-D3(BJ)": 12.65, "CCSD(T)": 12.62}], "agreement": {"margin": 0.05, "all methods": {"on_each_member's_sign": {"agree": 4, "disagree": 0}, "on_each_pair's_order": {"agree": 5, "disagree": 0, "too_close_to_tell": 1}}, "PBE0-D3(BJ) against ωB97M-V": {"on_each_member's_sign": {"agree": 4, "disagree": 0}, "on_each_pair's_order": {"agree": 5, "disagree": 0, "too_close_to_tell": 1}, "mean_difference": 0.03, "mean_absolute_difference_as_percent_of_the_mean_size": 0.6, "mean_absolute_difference_in_changes_between_members_as_percent_of_their_mean_size": 10.7}, "r²SCAN-D4 against ωB97M-V": {"on_each_member's_sign": {"agree": 4, "disagree": 0}, "on_each_pair's_order": {"agree": 6, "disagree": 0}, "mean_difference": 0.197, "mean_absolute_difference_as_percent_of_the_mean_size": 1.7, "mean_absolute_difference_in_changes_between_members_as_percent_of_their_mean_size": 28.1}, "B2GP-PLYP-D3(BJ) against ωB97M-V": {"on_each_member's_sign": {"agree": 4, "disagree": 0}, "on_each_pair's_order": {"agree": 6, "disagree": 0}, "mean_difference": -0.07, "mean_absolute_difference_as_percent_of_the_mean_size": 0.6, "mean_absolute_difference_in_changes_between_members_as_percent_of_their_mean_size": 5.1}, "CCSD(T) against ωB97M-V": {"on_each_member's_sign": {"agree": 4, "disagree": 0}, "on_each_pair's_order": {"agree": 5, "disagree": 0, "too_close_to_tell": 1}, "mean_difference": -0.02, "mean_absolute_difference_as_percent_of_the_mean_size": 0.6, "mean_absolute_difference_in_changes_between_members_as_percent_of_their_mean_size": 9.8}}}, {"quantity": "the threshold at 0 K of dissociative attachment, with the electron on what remains, in eV", "methods_and_checks": ["A threshold is the least energy that an electron has to bring for the parts at rest, with no barrier or resonance calculated, and a negative one means that the step gives out energy. Single points in PySCF, in a triple-zeta basis with diffuse functions (quadruple zeta for CCSD(T)), on ωB97X-D3(BJ) structures, with a shared spin–orbit shift and, unless the value is vertical, zero-point energy. A member may never have been made. Each ion has the lowest form that any start reached. Other isomers weren't searched for, and may lie lower. Thresholds of attachment aren't checked against measurements."], "members": [{"member": "e⁻ + CrCl → Cr⁻ + Cl", "ωB97M-V": 3.36, "PBE0-D3(BJ)": 3.44, "r²SCAN-D4": 3.52, "B2GP-PLYP-D3(BJ)": 3.37, "CCSD(T)": 3.25}, {"member": "e⁻ + CrCl2 → CrCl⁻ + Cl", "note": "The quintet of CrCl⁻ lies too close to its septet to be sure of its spin.", "ωB97M-V": 2.77, "PBE0-D3(BJ)": 2.62, "r²SCAN-D4": 2.65, "B2GP-PLYP-D3(BJ)": 2.69, "CCSD(T)": 2.81}, {"member": "e⁻ + CrCl3 → CrCl2⁻ + Cl", "ωB97M-V": 0.29, "PBE0-D3(BJ)": 0.37, "r²SCAN-D4": 0.74, "B2GP-PLYP-D3(BJ)": 0.27, "CCSD(T)": 0.44}, {"member": "e⁻ + CrCl4 → CrCl3⁻ + Cl", "note": "ωB97M-V is 0.45 eV from CCSD(T) for this value, so the main value is unsure. CCSD(T) is unsure, since its triples move it by 1.37 eV for this value.", "ωB97M-V": -1.58, "PBE0-D3(BJ)": -1.19, "r²SCAN-D4": -0.31, "B2GP-PLYP-D3(BJ)": -0.95, "CCSD(T)": -1.13}], "agreement": {"margin": 0.05, "all methods": {"on_each_member's_sign": {"agree": 4, "disagree": 0}, "on_each_pair's_order": {"agree": 6, "disagree": 0}}, "PBE0-D3(BJ) against ωB97M-V": {"on_each_member's_sign": {"agree": 4, "disagree": 0}, "on_each_pair's_order": {"agree": 6, "disagree": 0}, "mean_difference": 0.1, "mean_absolute_difference_as_percent_of_the_mean_size": 8.8, "mean_absolute_difference_in_changes_between_members_as_percent_of_their_mean_size": 9.4}, "r²SCAN-D4 against ωB97M-V": {"on_each_member's_sign": {"agree": 4, "disagree": 0}, "on_each_pair's_order": {"agree": 6, "disagree": 0}, "mean_difference": 0.44, "mean_absolute_difference_as_percent_of_the_mean_size": 25.0, "mean_absolute_difference_in_changes_between_members_as_percent_of_their_mean_size": 25.8}, "B2GP-PLYP-D3(BJ) against ωB97M-V": {"on_each_member's_sign": {"agree": 4, "disagree": 0}, "on_each_pair's_order": {"agree": 6, "disagree": 0}, "mean_difference": 0.135, "mean_absolute_difference_as_percent_of_the_mean_size": 9.3, "mean_absolute_difference_in_changes_between_members_as_percent_of_their_mean_size": 12.5}, "CCSD(T) against ωB97M-V": {"on_each_member's_sign": {"agree": 4, "disagree": 0}, "on_each_pair's_order": {"agree": 6, "disagree": 0}, "mean_difference": 0.133, "mean_absolute_difference_as_percent_of_the_mean_size": 9.4, "mean_absolute_difference_in_changes_between_members_as_percent_of_their_mean_size": 10.3}}}]}